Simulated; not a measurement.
{"formula": "Ba3AlHO4", "space_group": "Pnma", "property": "large polarons", "method": {"name": "r²SCAN, by Fröhlich's model and Feynman's solution of it, from the band masses, the Born charges and the vibrations at Γ", "program": "dft", "known_error": "In our tests on six simple semiconductors and halides, the electrons' coupling lay within 20% of the value that follows from measurements in five (listed by Devreese, arXiv:cond-mat/0004497) and was half of it in CuCl (whose measured phonon we took from memory), and holes, edges of d or f bands and compounds of Pb, Bi or Po weren't tested."}, "notes": ["Masses are in electron masses, at the polar phonons' energy from each band edge, and α is the Fröhlich coupling. The model leaves out short-range forces, which can trap a carrier whatever its α.", "Here k is in the reciprocal vectors of the cell that is given.", "The remaining notes are on the crystal's structure and ground state.", "The gap in r²SCAN is typically 20 to 30% too narrow, by our tests."], "structure": {"cell": {"a": 10.483, "b": 8.173, "c": 7.255}, "sites": [["Ba", "4c", 0.0363, 0.25, 0.0982], ["Ba", "8d", 0.1649, 0.0256, 0.602], ["Al", "4c", 0.396, 0.25, 0.8105], ["O", "4c", 0.2316, 0.25, 0.8703], ["O", "4c", 0.4879, 0.25, 0.0163], ["O", "8d", 0.0725, 0.5659, 0.1944], ["H", "4c", 0.2696, 0.25, 0.3391]], "relaxed_in": "r²SCAN", "starting_structure": "a measured one from the Crystallography Open Database"}, "values": {"electron_frohlich_coupling": 4.7, "electron_polaron_binding_meV": 273, "electron_polaron_mass_m_e": 6.9, "hole_frohlich_coupling": 6.77, "hole_polaron_binding_meV": null, "hole_polaron_mass_m_e": null, "mean_longitudinal_polar_phonon_meV": 54}, "ground_state": {"method": "r²SCAN", "program": "dft", "energy_above_hull_meV_per_atom": 0, "magnetic_order": "none"}, "notes_on_the_results": {"notes": ["ε∞ is 3.68 and ε₀ is 15.5, and 1/ε∞ − 1/ε₀, as a mean over directions, is 0.207. The longitudinal polar modes that screen most lie between 33 and 102 meV. One mean stands for them only roughly.", "Electrons, at Γ: the conductivity mass is 2.0, and α uses ⟨√m⟩² = 1.9. Summed over the polar modes, α is 4.70, and with a mean phonon of 54 meV the length √(ħ/2mω) is 6.0 Å. The polaron is bound by 273 meV, and its mass is 6.9.", "Holes, at a point near k = (0.38, 0, 0): the conductivity mass is 3.6, and α uses ⟨√m⟩² = 3.9, over 2 bands. Summed over the polar modes, α is 6.77, and with a mean phonon of 54 meV the length √(ħ/2mω) is 4.2 Å. The polaron is bound by 419 meV, and its mass is 57. With the band's anisotropy, the coupling adds to the polaron's mass, to first order, as α = 7.80 would in a round band. The bands' mixing, which is left out, would make the polaron heavier. By direction and band, the masses run from about 1.5 to 14 or more, so one mass stands for them only roughly. The polaron's binding and mass count as no value, since so strongly coupled a carrier may well trap itself and hop, which a large polaron's model doesn't describe. At Γ the valence bands are within 0.04 eV of this edge, which a parabola with that conductivity mass wouldn't be, so the holes' values are rough.", "Each band within 0.12 eV of an edge is calculated out to 0.4 Å⁻¹ from it, and interpolated smoothly between the calculated directions. The conductivity mass is from the carriers' mean squared speed in those bands, by Boltzmann's weights. Their kT is set to two fifths of the phonons' energy, so that a parabolic band's current would be carried at that energy.", "For the coupling and the range of masses, a band is taken as a parabola in each direction, which understates α and the polaron's mass where it flattens further out. Where it doesn't reach the phonons' energy, the parabola is fitted where it comes nearest to that, and is rough. In the coupling, a split-off band counts by its Boltzmann factor at 300 K, or is left out if it's over 0.04 eV away and flat in some direction. A polaron's mass is the conductivity mass times the factor that Feynman's whole solution gives for the ellipsoid that best fits its band."]}, "run_times": {"this_property": ["r²SCAN DFPT Γ-point phonons, permittivity and Born charges with their ground state (36 atoms, 24 k-points, further k-points of its own for the field's response): 1.7 min on 16 vCPUs (AMD EPYC).", "r²SCAN single point with band energies, 2 runs (36 atoms, 24 k-points): 31 s (bands at 56 k-points) and 39 s (bands at 98 k-points) on 16 vCPUs (AMD EPYC).", "Together these used 46 vCPU-minutes."]}}